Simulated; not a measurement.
{"material": "amorphous Al₅₈Si₂₂Sr₂₀ oxide", "family": "amorphous high-κ oxides", "design": {"base": "Al", "second": "Si", "second_percent": 22, "third": "Sr", "third_percent": 20, "fourth": null, "fourth_percent": 0, "nitrogen": 0}, "nominal_atomic_percent": {"Al": 23.11, "O": 60.16, "Si": 8.76, "Sr": 7.97}, "method": "One cell of this glass, which learned potentials quenched from the melt and DFT then relaxed. One cell's values scatter about the glass's. Springs kept the hot anions from pairing. So fast a quench leaves more disorder than a real glass has, and the composition may really crystallise or unmix. VASP then calculated the cells in r²SCAN+rVV10 at one k-point, without spin. A learned potential proposes how the ions follow a strain or a field, and directions in which it slides are pinned. That can leave one cell's modulus a fifth too high. The moduli are Voigt's averages, an upper bound. Neighbours are counted within 1.32 times the cation's usual distance to its three nearest anions, and their means are over the cations. The mean bond length averages each kind of bond's median. The formation energy is from the elements' crystals and molecules, with no correction. The electrons' responses are plain r²SCAN's. The spectrum is of independent electrons on a finer mesh, with the empty bands raised by HSE06's shift. Tauc's line is fitted where α is 30,000 to 200,000 per cm, and no gap is given where it ends well below the cells' lowest transitions. The index is at 633 nm, from ε∞ in a finite field, with that spectrum's dispersion.", "check_against_measurements": {"summary": "Against measurements on dense films and bulk glasses of oxides and oxynitrides, this method's mean error, and its root-mean-square error in a change, were: density 1% low and 5% (45 cases); Young's modulus 18% low and 21% (29 cases); index 1% high and 3% (34 cases); dielectric constant κ 3% low and 37% (76 cases); Tauc gap 13% low and 23% (31 cases, and 1 with no value). Over amorphous materials of all sorts, they were 1% high and 2% for 50 bond lengths, and 1% high and 13% for 53 coordination numbers. No formation energy or thermal conductivity was compared.", "properties": {"density": {"bar": "met", "least_change_taken_as_resolved": "12%"}, "Young's modulus": {"bar": "missed, with an error in a change of 21% (23% among films), against a bar of 11% and 64% for predicting no change", "least_change_taken_as_resolved": "26%"}, "refractive index": {"bar": "missed, with an error in a change of 4.1% among films, against a bar of 3.5% and 19% for predicting no change", "least_change_taken_as_resolved": "7%"}, "dielectric constant κ": {"bar": "missed, with an error in a change of 37% (45% among films), against a bar of 15% and 90% for predicting no change", "least_change_taken_as_resolved": "57%"}, "Tauc gap": {"bar": "missed, with an error in a change of 23%, against a bar of 9% and 39% for predicting no change", "least_change_taken_as_resolved": "26%"}, "mean bond length": {"bar": "missed, with an error in a change of 2.7% among films, against a bar of 2% and 22% for predicting no change", "least_change_taken_as_resolved": "4%"}, "mean coordination number": {"bar": "missed, with an error in a change of 13% (15% among films), against a bar of 10% and 69% for predicting no change", "least_change_taken_as_resolved": "17%"}}}, "atoms_in_the_cell": {"Al": 24, "O": 63, "Si": 9, "Sr": 9}, "density_g_per_cm3": 3.21, "youngs_modulus_gpa": 84.631, "mean_coordination": 4.714, "mean_bond_length_angstrom": 2.011, "formation_energy_ev_per_atom": -3.197, "bulk_modulus_gpa": 64.319, "shear_modulus_gpa": 33.041, "failures": [], "structure_from_the_learned_potential": {"cubic_cell_side_angstrom": 11.198, "positions_angstrom": {"Al": [[5.277, 9.267, 6.703], [1.777, 2.631, 2.69], [9.255, 5.618, 1.157], [3.335, 3.707, 5.119], [6.621, 2.629, 8.121], [4.48, 8.045, 9.069], [10.854, 6.018, 3.908], [0.505, 3.985, 6.218], [3.381, 10.985, 8.894], [9.348, 8.728, 1.13], [6.665, 2.339, 5.056], [9.749, 6.68, 6.804], [1.74, 4.201, 0.057], [10.508, 0.397, 0.922], [8.549, 11.111, 5.32], [0.849, 5.553, 8.627], [10.387, 2.836, 0.465], [4.447, 8.865, 2.034], [6.437, 9.034, 4.129], [8.942, 8.161, 4.045], [9.08, 2.384, 6.925], [0.493, 7.053, 0.023], [8.212, 8.408, 7.927], [1.822, 8.473, 4.316]], "O": [[8.356, 2.868, 8.444], [3.607, 9.65, 0.722], [3.725, 5.602, 5.523], [1.089, 8.644, 0.389], [1.542, 5.804, 0.694], [3.201, 8.615, 3.243], [5.834, 4.154, 8.34], [9.94, 0.225, 4.245], [4.094, 0.678, 10.163], [8.284, 9.022, 9.59], [8.825, 0.615, 6.889], [7.492, 5.87, 1.069], [0.436, 10.992, 2.083], [10.668, 2.651, 6.435], [5.483, 8.223, 5.286], [9.596, 1.797, 1.694], [7.955, 3.228, 5.821], [0.157, 4.564, 4.648], [0.828, 3.189, 1.24], [7.362, 7.676, 3.295], [7.109, 2.908, 3.204], [5.62, 9.93, 2.851], [3.657, 1.84, 5.163], [6.499, 1.416, 9.406], [5.556, 1.69, 0.7], [4.288, 9.623, 8.236], [7.192, 0.741, 4.568], [5.929, 7.967, 10.01], [8.052, 9.468, 4.832], [6.875, 9.297, 7.355], [2.607, 3.9, 3.536], [9.574, 4.312, 0.029], [5.184, 7.291, 1.753], [2.276, 6.131, 7.794], [1.285, 4.169, 9.576], [1.155, 10.125, 4.476], [9.645, 6.861, 5.029], [2.196, 3.67, 6.493], [2.395, 7.991, 5.978], [9.986, 7.129, 0.558], [6.435, 10.544, 10.893], [3.052, 7.896, 10.02], [10.918, 5.389, 7.241], [9.769, 5.315, 2.745], [4.659, 10.734, 5.835], [8.14, 6.589, 7.593], [3.363, 1.02, 7.659], [3.205, 1.778, 1.975], [5.762, 1.846, 6.7], [4.541, 7.204, 7.492], [9.909, 8.383, 7.319], [7.565, 8.506, 0.864], [10.69, 1.408, 10.66], [6.237, 5.548, 3.322], [3.392, 3.461, 11.157], [9.364, 10.378, 0.512], [4.917, 3.852, 1.948], [0.245, 6.893, 9.502], [2.031, 10.231, 9.707], [0.992, 7.089, 3.699], [0.972, 1.541, 3.796], [9.875, 8.702, 2.766], [5.301, 3.64, 4.699]], "Si": [[5.924, 3.977, 3.197], [3.2, 6.697, 6.602], [6.638, 6.703, 2.165], [2.449, 9.143, 10.906], [4.342, 1.026, 6.364], [5.619, 0.726, 10.542], [4.231, 2.643, 1.087], [0.251, 0.053, 3.672], [7.022, 8.983, 10.621]], "Sr": [[3.418, 3.444, 8.583], [0.991, 8.667, 8.05], [3.392, 11.157, 3.604], [6.208, 5.812, 6.072], [7.46, 0.524, 2.149], [7.795, 5.094, 9.569], [8.874, 0.336, 9.332], [3.019, 6.092, 2.656], [9.706, 2.978, 3.881]]}}, "structure_relaxed_by_dft": {"cubic_cell_side_angstrom": 11.174, "positions_angstrom": {"Al": [[5.285, 9.279, 6.707], [1.781, 2.622, 2.669], [9.242, 5.59, 1.141], [3.337, 3.716, 5.089], [6.589, 2.606, 8.134], [4.452, 8.0, 9.051], [10.834, 5.982, 3.911], [0.513, 3.965, 6.216], [3.366, 10.961, 8.866], [9.332, 8.7, 1.132], [6.671, 2.355, 5.036], [9.714, 6.653, 6.797], [1.739, 4.209, 0.063], [10.487, 0.38, 0.898], [8.527, 11.094, 5.32], [0.825, 5.558, 8.617], [10.374, 2.818, 0.428], [4.437, 8.865, 2.017], [6.427, 9.03, 4.135], [8.931, 8.145, 4.05], [9.07, 2.397, 6.937], [0.492, 7.053, 0.028], [8.19, 8.389, 7.928], [1.82, 8.449, 4.3]], "O": [[8.315, 2.871, 8.446], [3.59, 9.636, 0.707], [3.724, 5.592, 5.485], [1.062, 8.652, 0.399], [1.543, 5.811, 0.705], [3.195, 8.608, 3.226], [5.775, 4.111, 8.385], [9.911, 0.238, 4.239], [4.064, 0.653, 10.164], [8.263, 8.963, 9.604], [8.803, 0.626, 6.885], [7.483, 5.846, 1.047], [0.429, 10.963, 2.068], [10.676, 2.629, 6.493], [5.491, 8.215, 5.31], [9.581, 1.786, 1.664], [7.978, 3.232, 5.794], [0.151, 4.524, 4.644], [0.83, 3.177, 1.224], [7.351, 7.671, 3.307], [7.117, 2.907, 3.179], [5.607, 9.921, 2.853], [3.677, 1.858, 5.138], [6.474, 1.328, 9.352], [5.566, 1.704, 0.671], [4.263, 9.584, 8.218], [7.173, 0.745, 4.556], [5.898, 7.92, 10.004], [8.044, 9.452, 4.838], [6.872, 9.331, 7.383], [2.616, 3.892, 3.499], [9.555, 4.294, 0.006], [5.177, 7.298, 1.731], [2.24, 6.13, 7.761], [1.254, 4.176, 9.569], [1.142, 10.091, 4.463], [9.621, 6.832, 5.023], [2.21, 3.671, 6.468], [2.418, 7.985, 5.952], [9.96, 7.11, 0.556], [6.401, 10.486, 10.914], [3.012, 7.882, 9.992], [10.886, 5.374, 7.229], [9.753, 5.301, 2.732], [4.664, 10.723, 5.827], [8.1, 6.579, 7.587], [3.391, 1.03, 7.647], [3.212, 1.764, 1.959], [5.773, 1.868, 6.675], [4.535, 7.144, 7.492], [9.876, 8.364, 7.3], [7.538, 8.442, 0.9], [10.672, 1.382, 10.61], [6.244, 5.56, 3.291], [3.384, 3.469, 11.131], [9.318, 10.347, 0.512], [4.928, 3.855, 1.921], [0.243, 6.911, 9.483], [1.995, 10.222, 9.667], [0.997, 7.052, 3.71], [0.985, 1.53, 3.779], [9.857, 8.692, 2.766], [5.314, 3.651, 4.673]], "Si": [[5.938, 3.989, 3.169], [3.198, 6.676, 6.583], [6.648, 6.732, 2.128], [2.418, 9.141, 10.875], [4.357, 1.047, 6.344], [5.597, 0.691, 10.523], [4.233, 2.642, 1.072], [0.244, 0.048, 3.659], [6.993, 8.929, 10.627]], "Sr": [[3.382, 3.43, 8.57], [1.0, 8.652, 7.988], [3.373, 11.139, 3.61], [6.216, 5.828, 6.01], [7.461, 0.515, 2.138], [7.684, 5.099, 9.595], [8.841, 0.311, 9.314], [3.044, 6.085, 2.669], [9.683, 2.96, 3.857]]}}, "run_times": ["melt and quench on the learned potential PET-MAD-S 1.6, 6 runs (98 to 105 atoms): 3,847 to 4,562 s each on 4 vCPUs (Intel Xeon).", "r²SCAN+rVV10 relaxation in VASP, 6 runs (98 to 105 atoms): 353 to 1,071 s each on 16 vCPUs (AMD EPYC, Intel Xeon).", "r²SCAN response to a field in VASP, 4 runs (98 to 103 atoms): 1,012 to 1,954 s each on 16 vCPUs (AMD EPYC, Intel Xeon).", "r²SCAN+rVV10 force constants in VASP, 4 runs (98 to 103 atoms): 470 to 804 s each on 16 vCPUs (AMD EPYC, Intel Xeon).", "r²SCAN+rVV10 elastic constants in VASP, 6 runs (98 to 105 atoms): 676 to 1,190 s each on 16 vCPUs (AMD EPYC, Intel Xeon).", "HSE06 levels in VASP, 4 runs (98 to 103 atoms): 92 to 159 s each on 16 vCPUs (Intel Xeon).", "r²SCAN optical spectrum in VASP, 4 runs (98 to 103 atoms): 391 to 668 s each on 16 vCPUs (AMD EPYC, Intel Xeon)."]}